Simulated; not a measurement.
{"formula": "KAm2F8", "space_group": "C2/m", "property": "Bader charges", "method": {"name": "r²SCAN, with Bader's analysis of the density", "program": "our DFT code", "known_error": "In our tests on over 100 crystals, our DFT code's and VASP's mean charges of an element differed by 0.01 e in the median, and by about 0.3 e at most, in perchlorates, where our DFT code's match a calculation with all the electrons."}, "notes": ["A Bader charge is not an oxidation state: in a salt it's usually smaller, and in an alloy it also counts how the atoms share the space.", "Our own script averages the atoms' charges, and gives any maximum of the density on a bond between two like atoms of a non-metal or metalloid to those atoms.", "Electrons between the atoms, as in an electride, count as an atom's unless the density has a maximum there.", "The values leave out spin–orbit coupling.", "The remaining notes are on the crystal's structure and ground state.", "Nearly all the compounds of Am from which the hull is built are copies of like elements' compounds, so a missing competing phase is likelier than usual.", "A partly filled 5f shell has several states in r²SCAN, and a calculation can end in one that is up to 0.1 eV per atom above the lowest, with another gap and another ranking of the magnetic orders. In our tests against measurement, r²SCAN bound trivalent americium too weakly, by about 0.8 eV for each Am atom, and tetravalent by 0.4. So it can make americium divalent where it really isn't.", "r²SCAN can give a metal moments that are too large, or that the real one lacks, and can choose the wrong order."], "caution": "The crystal's structure or ground state is in some doubt; see the notes after the results.", "structure": {"cell": {"a": 7.021, "b": 10.853, "c": 4.399, "beta": 98.51}, "sites": [["K", "2a", 0, 0, 0], ["Am", "4h", 0, 0.3254, 0.5], ["F", "4g", 0, 0.2651, 0], ["F", "4i", 0.3906, 0, 0.2338], ["F", "8j", 0.1918, 0.1456, 0.5794]], "relaxed_in": "r²SCAN", "starting_structure": "a guess, made by putting other elements into another crystal's structure, with its cell estimated from like compounds, by learned potentials and a fit to DFT's volumes"}, "values": {"mean_charges_e": {"K": 0.92, "Am": 2.56, "F": -0.75}, "mean_basin_volumes_Å3": {"K": 19.7, "Am": 15.6, "F": 14.4}}, "ground_state": {"method": "r²SCAN", "program": "our DFT code", "energy_above_hull_meV_per_atom": 0, "magnetic_order": "ferromagnetic", "kind_of_order_is_decided_in_this_method": false}, "notes_on_the_results": {"notes": ["The remaining notes are on the crystal's structure and ground state.", "The ground state's moments on americium are the spins alone, without the orbital moments that spin–orbit coupling brings. The real moments on americium, and their order, may be quite different, or they may vanish.", "The magnetic order is undecided, since the lowest states are too close to rank with confidence.", "The ground state's Fermi level lies about 0.1 eV below a gap of about 0.6 eV, with 1 hole between them for every 11 atoms. r²SCAN puts the filled 5f levels of americium too high and the empty ones too low, which can close a gap, and then makes its magnetic order unreliable. Such salts are usually insulators, so the real crystal may well have a gap."]}, "run_times": {"this_property": ["Our DFT code, r²SCAN single point with Bader charges (11 atoms, 640 k-points, spin-polarised): 82 s on 16 vCPUs (Intel Xeon)."]}}